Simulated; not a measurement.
{"formula": "Ru", "space_group": "P6_3/mmc", "property": "relaxed structure and ground state", "method": {"name": "vdW-DF-cx", "program": "VASP 6.6.1", "in_general": "The crystal is relaxed with density functional theory in VASP, a plane-wave PAW code, using vdW-DF-cx, a nonlocal van der Waals functional, with spin. DFT starts from a learned potential's guess (PET-MAD or PET-OMat) where that lies near the starting structure, and from the starting structure too where the guess goes far. A few collinear magnetic orders are tried wherever a moment survives, and the relaxation keeps the starting symmetry unless such an order lowers it. All this is at 0 K, for perfectly ordered crystals, without zero-point energy, spin–orbit coupling or a Hubbard U. VASP gives the energies, forces and stresses, and our own optimiser moves the atoms and the cell, with the stress corrected for the finite cutoff."}, "structure": {"cell": {"a": 2.696, "c": 4.255}, "sites": [["Ru", "2c", "1/3", "2/3", 0.25]], "relaxed_in": "vdW-DF-cx", "starting_structure": "a measured one from the Crystallography Open Database", "before_relaxation": {"space_group": "P6_3/mmc", "cell": {"a": 2.706, "c": 4.282}, "sites": [["Ru", "2c", "1/3", "2/3", 0.25]]}}, "values": {"volume_Å3_per_atom": 13.39, "density_g_per_cm3": 12.53, "formation_energy_eV_per_atom": 0.0, "band_gap_eV": 0.0, "magnetic_order": "none"}, "measured": ["Measured at an unlisted temperature: a = 2.706 Å and c = 4.282 Å (Zapiski Vserossijskogo Mineralogicheskogo Obshchestva 127, 41, 1998; COD 9017842). The relaxed volume is 1.4% smaller."], "notes_on_the_results": {"notes": ["Relaxed Ru: space group P6_3/mmc, 2 atoms in the primitive cell, 13.39 Å³ per atom, 12.53 g/cm³", "Neighbours: Ru has 12 Ru (6 at 2.64 and 6 at 2.70 Å) [anticuboctahedron].", "Formation energy: 0.000 eV per atom, from hcp Ru (space group P6_3/mmc).", "Magnetism: no moments. No lower state came from starting with parallel or opposed spins.", "Band gap (vdW-DF-cx): none, so it is a metal. The density of states at the Fermi level, averaged over about 0.1 eV, is 0.80 per eV per atom."]}, "run_times": {"this_calculation": ["VASP, vdW-DF-cx single point, 6 runs (light settings): from 16 s (2 atoms, 1,764 k-points) to 55 s (4 atoms, 882 k-points, spin-polarised) on 16 vCPUs, summing to 3.2 min.", "The learned potential PET-OMat, finite-difference Hessian to precondition DFT's relaxation, 2 runs (2 atoms): 9 to 10 s each on 4 vCPUs (AMD EPYC).", "VASP, vdW-DF-cx relaxation, 2 runs (2 atoms, 3 steps): 36 s (2,250 k-points) and 79 s (5,200 k-points) on 16 vCPUs (AMD EPYC).", "VASP, vdW-DF-cx single point with band energies (2 atoms, 2,025 k-points, bands at 304 k-points): 28 s on 16 vCPUs (AMD EPYC).", "Together these used 90 vCPU-minutes."]}}